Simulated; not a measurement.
{"formula": "CaMnP2O7", "space_group": "P2_1/c", "property": "band gap", "method": {"name": "HSE06, without phonons or spin–orbit coupling", "program": "dft"}, "notes": ["Excitations within a partly filled d shell can absorb light far below this gap.", "Coordinates of k are in the reciprocal axes of the conventional cell.", "The remaining notes are on the crystal's structure and ground state.", "r²SCAN+U can choose the wrong magnetic order, or give one to a crystal that really has none."], "caution": "The crystal's structure or ground state is in some doubt; see the notes after the results.", "values": {"band_gap_eV": 5.72, "gap_type": "indirect", "valence_top_at": "zone-boundary point k = (0.5, 0.5, 0)", "conduction_bottom_at": "Γ", "least_direct_gap_eV": 5.76, "least_direct_gap_at": "Γ", "sizes_of_the_largest_moments_within_atomic_spheres_μB": {"Mn": 4.3}}, "structure": {"cell": {"a": 7.376, "b": 8.848, "c": 9.165, "beta": 116.42}, "sites": [["Ca", "4e", 0.2397, 0.0552, 0.3835], ["Mn", "4e", 0.2615, 0.0608, 0.8776], ["P", "4e", 0.0325, 0.7497, 0.4692], ["P", "4e", 0.4616, 0.7378, 0.2718], ["O", "4e", 0.0125, 0.1078, 0.635], ["O", "4e", 0.0486, 0.6083, 0.3818], ["O", "4e", 0.1102, 0.2329, 0.9533], ["O", "4e", 0.2499, 0.7108, 0.1149], ["O", "4e", 0.3854, 0.2443, 0.2968], ["O", "4e", 0.4568, 0.6178, 0.8596], ["O", "4e", 0.4839, 0.5973, 0.3758]], "relaxed_in": "r²SCAN+U (U = 1.7 eV on Mn)", "starting_structure": "a calculated one from the Alexandria database"}, "ground_state": {"method": "r²SCAN+U", "program": "dft", "energy_above_hull_meV_per_atom": 18, "band_gap_eV": 4.65, "magnetic_order": "antiferromagnetic"}, "notes_on_the_results": {"notes": ["The remaining notes are on the crystal's structure and ground state.", "The crystal lies 18 meV per atom above another structure of this formula, a measured one (COD 4030862) in space group P-1."], "on_the_method": {"known_error": "We have no test on such salts of divalent manganese, and in our tests on ten ionic halides without moments, to which it gave 4 to 6 eV, HSE06 was 1.1 to 2.6 eV narrower than the measured band gap."}}, "run_times": {"this_property": ["HSE06 single point with band energies (44 atoms, 12 k-points, bands at 6 k-points, spin-polarised): 2.1 min on 16 vCPUs (Intel Xeon)."]}}